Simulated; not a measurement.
{"formula": "FrCm(SO4)2", "space_group": "P-3", "property": "relaxed structure and formation energy", "method": {"name": "r²SCAN", "program": "dft", "known_error": "On compounds of Pa to Cm in our tests, with or without rVV10, it missed over 50 measured formation enthalpies by 0.07 to 0.08 eV per atom and 147 volumes by 2.2% on average."}, "notes": ["DFT took every step of the relaxation. No distortion of lower symmetry was looked for, except any that an order of spins or orbitals brings, so the crystal may be unstable against one.", "The values with spin–orbit coupling rest on a further run, with no atom moved and the spins started along c. All the others leave it out. With Pa to Cm we haven't tested the coupling's effect on the formation energy against measurement, and it can differ much between functionals and between programs.", "The hull is built from a list of measured and predicted phases of these elements, in the same method. Most of those were relaxed by a learned potential and then loosely by DFT, which in a few left the potential's cell as it was.", "The density takes Cm's mass number as 247.", "A label such as O1 counts that element's sites, in the structure's order.", "Our list of phases has no other structure of this formula, so none was compared.", "Nearly all the compounds of Cm and Fr from which the hull is built are copies of like elements' compounds, so a missing competing phase is likelier than usual.", "Francium and curium have no stable isotopes, so this crystal is radioactive.", "Its gap is called direct or indirect in the zone of the magnetic cell, which is twice as large as the crystal's primitive cell and folds its bands.", "The gap in r²SCAN is typically 20 to 30% too narrow, by our tests.", "With spin–orbit coupling a gap in r²SCAN is usually too narrow, so it needn't be nearer the real one than the gap without.", "r²SCAN can choose the wrong magnetic order, or give one to a crystal that really has none."], "caution": "Some of these results are doubtful; see the notes after them.", "structure": {"cell": {"a": 5.395, "c": 9.021}, "sites": [["Fr", "1a", 0, 0, 0], ["Cm", "1b", 0, 0, 0.5], ["S", "2d", "1/3", "2/3", 0.2839], ["O", "2d", "1/3", "2/3", 0.1231], ["O", "6g", 0.109, 0.3844, 0.3424]], "relaxed_in": "r²SCAN", "before_relaxation": {"source": "a guess, made by putting other elements into another crystal's structure, with its cell estimated from like compounds, by learned potentials and a fit to DFT's volumes", "space_group": "P-3", "cell": {"a": 5.548, "c": 8.948}, "sites": [["Fr", "1a", 0, 0, 0], ["Cm", "1b", 0, 0, 0.5], ["S", "2d", "1/3", "2/3", 0.2788], ["O", "2d", "1/3", "2/3", 0.1156], ["O", "6g", 0.1389, 0.381, 0.3385]]}}, "values": {"formation_energy_eV_per_atom": -2.169, "energy_above_hull_meV_per_atom": 8, "band_gap_eV": 4.34, "gap_is_direct": false, "least_direct_gap_eV": 4.36, "density_g_per_cm3": 4.84, "volume_Å3_per_atom": 18.95, "magnetic_order": "antiferromagnetic", "kind_of_order_is_decided_in_this_method": false, "net_moment_μB_per_formula_unit": 0.0, "formation_energy_with_spin_orbit_eV_per_atom": -2.161, "band_gap_with_spin_orbit_eV": 3.78, "dimensions_of_bonding": 3, "is_polar": false, "nearest_neighbours_Å": {"S–O": 1.45, "Cm–O": 2.33, "Fr–O": 3.31}, "neighbours": {"Fr": "12 O (6 at 3.31 and 6 at 3.60 Å)", "Cm": "6 O at 2.33 Å [CmO₆ octahedron, angles 87 to 93°]", "S": "4 O (1 at 1.45 and 3 at 1.49 Å)", "O1": "1 S at 1.45 Å and 3 Fr at 3.31 Å", "O2": "1 S at 1.49 Å, 1 Cm at 2.33 Å and 1 Fr at 3.60 Å"}, "shortest_distances_of_other_pairs_Å": {"Fr–S": 4.03}, "lowest_mixture_of_other_formulas": [{"formula": "Fr3Cm(SO4)3", "space_group": "C2/c", "share_of_atoms": 0.528, "formation_energy_eV_per_atom": -2.127, "structure_is_by_analogy": true}, {"formula": "Cm2(SO4)3", "space_group": "C2/c", "share_of_atoms": 0.472, "formation_energy_eV_per_atom": -2.234, "structure_is_by_analogy": true}], "energy_above_that_mixture_meV_per_atom": 8}, "notes_on_the_results": {"notes": ["The lowest orders that were compared lie within 1 meV per magnetic atom of each other, so in this method the crystal would order only below about 10 K, if at all, unless other pairs of spins couple more strongly.", "Through its 6 O, Cm shares corners with 6 S. Through its 4 O, S shares corners with 3 Cm. That count leaves out Fr.", "The formation energy is relative to bcc Fr (a calculated form, as the solid has never been made), antiferromagnetic distorted double hcp Cm, orthorhombic S₈ and O₂ molecules.", "The relaxed crystal is itself among the listed phases, one built by analogy with a form of CsNdS₂O₈.", "The magnetic order is undecided, since the lowest states are too close to rank with confidence."]}, "run_times": {"relaxation_and_ground_state": ["r²SCAN single point, 3 runs (12 atoms, spin-polarised): from 23 s (48 k-points, light settings) to 35 s (48 k-points) on 4 vCPUs (Intel Xeon), summing to 88 s.", "r²SCAN single point, 6 runs (spin-polarised): from 16 s (24 atoms, 24 k-points, light settings) to 1.7 min (24 atoms, 96 k-points) on 16 vCPUs (Intel Xeon), summing to 3.8 min.", "r²SCAN relaxation (12 atoms, 48 k-points, spin-polarised, 11 steps): 64 s on 16 vCPUs (Intel Xeon).", "r²SCAN single point with band energies, 3 runs (24 atoms, spin-polarised): from 51 s (16 k-points, bands at 12 k-points) to 2.6 min (96 k-points, bands at 16 k-points) on 16 vCPUs (Intel Xeon), summing to 5.6 min.", "r²SCAN+SOC single point with band energies, 2 runs (24 atoms, 16 k-points): 2.2 min (bands at 12 k-points) and 46 min (with a search for the band edges over many further k-points) on 16 vCPUs.", "Together these used 16 vCPU-hours."]}}